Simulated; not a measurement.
{"formula": "CsRbCdBr4", "space_group": "Ama2", "property": "band gap", "method": {"name": "HSE06, without phonons or spin–orbit coupling, but for the values that name the coupling", "program": "dft"}, "notes": ["The change that spin–orbit coupling makes to the gap is from HSE06 made self-consistent with it."], "values": {"band_gap_eV": 4.75, "gap_type": "direct", "valence_top_at": "Γ", "conduction_bottom_at": "Γ", "least_direct_gap_eV": 4.75, "band_gap_with_spin_orbit_eV": 4.57, "least_direct_gap_with_spin_orbit_eV": 4.57}, "structure": {"cell": {"a": 11.182, "b": 11.301, "c": 8.562}, "sites": [["Cs", "4b", 0.25, 0.2025, 0], ["Rb", "4a", 0, 0, 0.4424], ["Cd", "4b", 0.25, 0.2741, 0.4907], ["Br", "4b", 0.25, 0.0667, 0.6322], ["Br", "4b", 0.25, 0.4348, 0.7107], ["Br", "8c", 0.0562, 0.2875, 0.3211]], "relaxed_in": "r²SCAN+rVV10", "starting_structure": "a calculated one, made by putting other elements into a structure from the Materials Project or the Crystallography Open Database and relaxing it with the learned potential PET-OMat"}, "ground_state": {"method": "r²SCAN+rVV10", "program": "dft", "energy_above_hull_meV_per_atom": 39, "band_gap_eV": 4.05, "magnetic_order": "none"}, "notes_on_the_results": {"on_the_method": {"known_error": "In our tests on ten ionic halides to which it gave 4 to 6 eV, HSE06 was 1.1 to 2.6 eV narrower than the measured band gap."}}, "run_times": {"this_property": ["HSE06 single point with band energies, 2 runs (14 atoms, bands at 3 k-points): 20 s (8 k-points) and 48 s (16 k-points) on 16 vCPUs (Intel Xeon).", "r²SCAN+SOC single point with band energies (14 atoms, 16 k-points, with a search for the band edges over many further k-points): 10 s on 16 vCPUs (AMD EPYC).", "HSE06+SOC single point (14 atoms, 8 k-points): 1.7 min on 16 vCPUs (Intel Xeon).", "r²SCAN single point, 2 runs (14 atoms): 20 s (18 k-points) and 26 s (96 k-points) on 4 vCPUs.", "r²SCAN single point with band energies (14 atoms, 18 k-points, bands at 40 k-points): 12 s on 16 vCPUs (Intel Xeon).", "r²SCAN single point with band energies (14 atoms, 18 k-points, bands at 4 k-points): 26 s on 4 vCPUs (Intel Xeon).", "Together these used 56 vCPU-minutes."]}}